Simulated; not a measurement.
{"property": "adsorption energy", "adsorbate": "HfI4", "adsorbate_name": "hafnium tetraiodide", "adsorbate_formula": "HfI4", "surface": "bare NiSi(010), in the setting Pnma, whose b is the shortest axis", "series": ["Adsorption of compounds of Hf on bare NiSi(010), in the setting Pnma, whose b is the shortest axis, changing the ligands", "Adsorption of the compounds MI4 on bare NiSi(010), in the setting Pnma, whose b is the shortest axis, changing the central atom M", "Adsorption of HfI4 on bare silicides and aluminides, changing the compound"], "definition": "The energy of the slab with one adsorbate, less those of the relaxed clean slab and the free adsorbate, so that a negative one means binding. It has no zero-point, thermal or spin–orbit term.", "method": "Plane-wave PAW DFT, with a dipole correction and Gaussian smearing of 0.2 eV, extrapolated to none. r²SCAN+rVV10 relaxed the slabs at a cutoff of 570 eV with a shifted 2×2 mesh, and their energies are single points with a shifted 3×3 mesh. rev-vdW-DF2 and vdW-DF2 each relaxed the lowest structure and its references again, with no search of its own (so a looser form may be lower in it) and with the slab scaled to its own lattice, at 510 eV (570 for vdW-DF2). The free adsorbate is in a box, at Γ with 0.01 eV of smearing. The DFT code's cutoffs are the middle of a smooth edge, and its single points have its search for lower electronic states. The slab's runs have no spin.", "slab": "The slab was cut from the bulk crystal, with 5 atomic layers. The lowest 2 are held at the bulk's places. Its cell has 40 Ni and 40 Si, and one adsorbate on one side, which is 0.89 per nm².", "search": "The learned potential PET-MAD with D3 and another learned potential proposed poses from 208 starts and 48 further moves. DFT took a few steps in 12 trials, and went on to relax 6. The search was for the whole molecule, and didn't look for its reactions, whose products may lie much lower. Starts were put in contact, so a barrier may lie between the gas and a structure here.", "known_errors": "This sort of face wasn't checked against measurements. On others r²SCAN+rVV10 mostly bound small adsorbates too strongly, with mean errors of 23% for atoms, radicals and CO on bare metals, 31% for other molecules there and 41% on bare conducting compounds. Against the RPA on its own structures, on Cu, Ru, Mo and TiN, r²SCAN+rVV10 bound molecules more strongly by 0.42 eV on average (44%, in 38 cases), and atoms and radicals by 0.45 eV (12%, in 17). rev-vdW-DF2 did so by 21% and 13%. In 70 random cases, two searches that were at least as thorough as this one differed by over 0.05 eV in five (by up to 1.2 eV, or about 50%), and in a sixth only one of them found a minimum with the molecule whole. So a lower structure is missed in a few per cent or more. In 25 cases, 1.3 to 2 times the area moved the energy by 0.02 eV on average (1%), and 0.19 at most. On ten metallic faces two more held layers moved CO's and O's energies by 0.06 eV on average (2%), and by 0.13 at most.", "notes": ["This five-layer slab takes a (1×2) distortion of up to 0.5 Å, which is calculated and not a measured one, and an adsorbate can change it.", "The energies here count from a higher, metastable form."], "doubts": ["Some of these results are doubtful; see the notes after them."], "adsorption_energy_eV": {"r²SCAN+rVV10": -2.99, "rev-vdW-DF2": -2.6, "vdW-DF2": null}, "why_null": {"vdW-DF2": "It didn't keep this form in that functional. It is split into HfI3 (bonded to the surface's Si) and I (bonded to the surface's Ni and Si). Within the adsorbate 1 Hf–I bond opened."}, "agreement": "The 2 functionals agree on the sign. They span 0.39 eV, or 13% of r²SCAN+rVV10's value.", "lower_product_from_another_start": {"about": "So in r²SCAN+rVV10 the whole adsorbate is at best metastable. The barrier to this wasn't calculated and may be high, and other products may lie lower.", "binding": "It is split into HfI2 (bonded to the surface's Ni and Si), I (bonded to the surface's Ni) and I (bonded to the surface's Si). Within the adsorbate 2 Hf–I bonds opened.", "energy_from_the_same_zero_eV": {"r²SCAN+rVV10": -3.32, "rev-vdW-DF2": null, "vdW-DF2": -0.86}, "why_null": {"rev-vdW-DF2": "In that functional the slab distorted far from the adsorbate, so its energy isn't that of binding alone."}}, "in_r²SCAN+rVV10": {"geometry": {"about": "A bond here is a distance within 0.4 Å of the sum of two covalent radii, or 0.3 Å with H.", "binding": "Its Hf is bonded to 4 Ni and 3 Si of the surface; 2 of its I are each bonded to 1 Ni of the surface; 1 of its I is bonded to 1 Ni and 1 Si of the surface; 1 of its I is bonded to 1 Si of the surface.", "bonds_to_the_surface": {"adsorbate Hf (which had bonds to 4 I) to surface Si": {"ang": [2.62, 2.67, 3.06], "bond_index_ICOBI": [0.69, 0.53, 0.23]}, "adsorbate Hf (which had bonds to 4 I) to surface Ni": {"ang": [2.8, 3.12, 3.22, 3.33], "bond_index_ICOBI": [0.24, 0.13, 0.1, null]}, "adsorbate I (which had bonds to 1 Hf) to surface Ni": {"ang": [2.62, 2.75, 2.75], "bond_index_ICOBI": [0.24, 0.2, 0.21]}, "adsorbate I (which had bonds to 1 Hf) to surface Si": {"ang": [2.63, 2.76], "bond_index_ICOBI": [0.65, 0.42]}}, "height_of_its_lowest_Hf_over_the_outermost_Ni_and_Si_ang": 1.4, "its_most_changed_bonds_free_and_adsorbed_ang": {"Hf–I": [[2.661, 3.261], [2.661, 3.205], [2.661, 2.952], [2.661, 2.84]]}, "largest_move_in_the_slab_but_for_H_ang": {"Ni": 0.31}, "shortest_distance_to_its_periodic_images_ang": 4.59}, "parts_of_the_energy_eV": {"straining_the_slab": 0.45, "straining_the_adsorbate": 4.69, "between_its_periodic_images_without_the_slab": -0.02, "joining_the_two_in_those_shapes": -8.11}, "rVV10's_term_within_the_whole_eV": -1.03, "bader_charges_e": {"net_on_the_adsorbate's_atoms": 0.02, "at_its_closest_bonds_before_and_after": {"adsorbate I (which had bonds to 1 Hf)": [-0.5, -0.44], "surface Si": [0.27, 0.07], "adsorbate Hf (which had bonds to 4 I)": [2.0, 1.75], "surface Ni": [-0.53, -0.48]}}, "dipole_of_the_free_adsorbate_debye": 0.01, "work_function_clean_and_covered_eV": [4.81, 4.79], "d_band_centre_of_the_clean_site_from_the_fermi_level_eV": {"Ni": -1.97}, "vibrations": {"about": "Harmonic and unscaled. The slab is fixed but for atoms bonded to the adsorbate (unless 6.5 or more times as heavy as their partner), so some modes are partly the slab's. The zero-point change is with all of it fixed. The adsorbed list has only modes with over 12% of their kinetic energy on the adsorbate, so it may lack the Hf–Si, Hf–Ni, I–Ni and I–Si stretching against the surface, in which mostly the slab's lighter atom moves. Modes against the surface are rough, and those under 100 cm⁻¹ aren't listed.", "free_per_cm": [218, 217, 217, 166], "adsorbed_per_cm": [164, 159, 155, 154, 127, 115, 114], "change_of_zero_point_energy_on_adsorption_eV": 0.01}, "other_relaxed_structures": [{"binding": "Its Hf is bonded to 2 Ni and 1 Si of the surface; 2 of its I are each bonded to 1 Ni of the surface; 1 of its I is bonded to 1 Si of the surface.", "closest_bonds": ["adsorbate Hf (which had bonds to 4 I) to surface Ni, 2.43 Å", "adsorbate I (which had bonds to 1 Hf) to surface Ni, 2.58 Å"], "energy_from_the_same_zero_eV": -2.82}, {"binding": "Its Hf is bonded to 1 Ni and 2 Si of the surface; 1 of its I is bonded to 1 Ni of the surface; 1 of its I is bonded to 1 Si of the surface; 1 of its I is bonded to 1 Ni and 1 Si of the surface.", "closest_bonds": ["adsorbate Hf (which had bonds to 4 I) to surface Si, 2.68 Å", "adsorbate Hf (which had bonds to 4 I) to surface Si, 2.71 Å"], "energy_from_the_same_zero_eV": -2.76}, {"binding": "Its Hf is bonded to 1 Ni and 2 Si of the surface; 2 of its I are each bonded to 1 Ni of the surface; 1 of its I is bonded to 1 Si of the surface.", "closest_bonds": ["adsorbate Hf (which had bonds to 4 I) to surface Si, 2.73 Å", "adsorbate Hf (which had bonds to 4 I) to surface Si, 2.75 Å"], "energy_from_the_same_zero_eV": -2.75}], "structure": {"about": "In Å, from the slab's nearest atom, with z along the outward normal.", "cell_ang": [[10.179, 0.0, 0.0], [0.0, 11.095, 0.0], [0.0, 0.0, 28.0]], "adsorbate": ["Hf -0.62 -2.15 1.36", "I -3.58 -3.01 2.44", "I 2.33 -1.34 2.29", "I -1.64 0.30 2.64", "I 0.25 -4.44 2.80"], "nearest_atoms_of_the_slab": ["Si 0.00 0.00 0.00", "Ni 0.73 -4.33 0.22", "Si 2.37 -2.74 0.05", "Si -2.73 -2.73 -0.17", "Ni -4.36 -4.24 0.11", "Ni -1.77 1.43 0.13", "Si -0.61 -3.40 -1.44", "Ni -1.65 -1.10 -1.40", "Ni 0.87 -1.67 -1.46", "Ni -1.74 -4.90 -0.16", "Si -0.02 -6.54 -0.13", "Ni 3.27 1.40 -0.04", "Si 4.99 -0.01 -0.15", "Ni 3.38 -1.12 -1.46"]}}, "as_the_other_functionals_relaxed_it": {"rev-vdW-DF2": {"lattice_longer_by_percent": 0.9, "binding": "Its Hf is bonded to 4 Ni and 3 Si of the surface; 2 of its I are each bonded to 1 Ni of the surface; 1 of its I is bonded to 1 Ni and 1 Si of the surface; 1 of its I is bonded to 1 Si of the surface. Within the slab 1 Ni–Si bond formed.", "bond_from_its_Hf_to_Si_ang": 2.64, "clean_slab's_largest_move_from_r²SCAN+rVV10's_scaled_one_ang": 0.5}}, "orbital_levels_from_the_vacuum_eV": {"about": "An empty level within 1.2 eV of the vacuum is left out.", "r²SCAN+rVV10": {"free_adsorbate": {"highest_filled": -7.1, "lowest_empty": -3.16}}}, "notes_on_the_results": {"doubts": ["In rev-vdW-DF2 an atom of the slab far from the adsorbate moved by 0.4 Å, so that value may depend on the size of the cell, and compare two forms of the slab.", "It counts as whole, but has 2 Hf–I bonds stretched by over 18%, and so has gone part of the way to a reaction."]}, "runs_below": "They are those on the slab with its adsorbate, and any that ran out of memory. The references' had like inputs, and are left out with their warnings. The first steps were stopped after six on purpose, which the DFT code can call a failure.", "run_times": ["relaxations with a learned potential, and not DFT (85 atoms): 24 s on one shared H100.", "search for poses with the learned potential PET-MAD-S 1.6.0 and D3 (85 atoms): 1,189 s on 16 vCPUs (AMD EPYC).", "r²SCAN+rVV10 first steps from several poses in the DFT code, 4 runs (85 atoms): 294 to 1,045 s each on 8 vCPUs (AMD EPYC, Intel Xeon).", "r²SCAN+rVV10 relaxation, 4 runs (85 atoms): 83 to 278 s each on 8 vCPUs (AMD EPYC, Intel Xeon).", "r²SCAN+rVV10 forces at displaced structures, for vibrations, in the DFT code (85 atoms): 11,269 s on 8 vCPUs (Intel Xeon).", "run in the DFT code that needed more memory: 581 s on 8 vCPUs (AMD EPYC).", "r²SCAN+rVV10 single point (85 atoms): 731 s on 16 vCPUs (Intel Xeon).", "r²SCAN+rVV10 single point, 4 runs (85 atoms): 343 to 691 s each on 8 vCPUs (AMD EPYC, Intel Xeon).", "rev-vdW-DF2 relaxation, 2 runs (85 atoms): 195 to 469 s each on 8 vCPUs (Intel Xeon).", "rev-vdW-DF2 single point, 2 runs (85 atoms): 85 to 151 s each on 8 vCPUs (AMD EPYC).", "vdW-DF2 relaxation, 2 runs (85 atoms): 335 to 707 s each on 8 vCPUs (Intel Xeon).", "vdW-DF2 single point, 2 runs (85 atoms): 121 to 389 s each on 8 vCPUs (AMD EPYC, Intel Xeon)."]}